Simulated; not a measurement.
{"formula": "FeSb2Se4", "space_group": "C2/m", "property": "a calculation that gave no result", "of": {"calculation": "a slab", "settings": {"faces": 3, "most_electrons": 3000, "hybrid_electrons": 1200, "states": true, "thickness": 12, "hybrid": true}, "face": "(2 0 1)", "cut": "2 of 3"}, "method": {"name": "a slab, for the crystal as relaxed in r²SCAN+rVV10", "program": "dft"}, "notes": ["The remaining notes are on the crystal's structure and ground state.", "Without a U, the gap in r²SCAN+rVV10 of a compound with moments on an open d shell can be several times too narrow.", "r²SCAN+rVV10 can choose the wrong magnetic order, or give one to a crystal that really has none."], "caution": "The crystal's structure or ground state is in some doubt; see the notes after the results.", "structure": {"cell": {"a": 12.898, "b": 3.946, "c": 15.376, "beta": 114.63}, "sites": [["Fe", "2a", 0, 0, 0], ["Fe", "2d", 0, 0.5, 0.5], ["Sb", "4i", 0.147, 0, 0.3767], ["Sb", "4i", 0.223, 0, 0.8657], ["Se", "4i", 0.1516, 0, 0.55], ["Se", "4i", 0.1542, 0, 0.1697], ["Se", "4i", 0.3865, 0, 0.0401], ["Se", "4i", 0.4867, 0, 0.3262]], "relaxed_in": "r²SCAN+rVV10", "starting_structure": "a calculated one from the Open Quantum Materials Database"}, "ground_state": {"method": "r²SCAN+rVV10", "program": "dft", "energy_above_hull_meV_per_atom": 40, "magnetic_order": "antiferromagnetic", "kind_of_order_is_decided_in_this_method": false}, "notes_on_the_results": {"notes": ["The slab of (2 0 1) gave no values. A run needed more time or memory than it was given.", "The remaining notes are on the crystal's structure and ground state.", "The magnetic order is undecided, since an order in a larger cell might lie lower by a rougher run, and the search that included it couldn't be completed.", "In its magnetic order, a distortion strains the crystal by up to 0.7% and shifts atoms by up to 0.03 Å, which is averaged out in the structure that is given."]}, "run_times": {"this_calculation": ["The learned potential PET-OMat, first guess at the structure, which DFT may not use (28 atoms): 12 s on 4 vCPUs (Intel Xeon).", "The learned potential PET-OMat, screening and relaxations of candidate slabs, 3 runs (at most 96 atoms): from 2.3 min (1 face) to 6.9 min (14 faces) on 16 vCPUs (AMD EPYC), summing to 12 min.", "r²SCAN+rVV10 single point, with its SCF unconverged, 4 runs (spin-polarised): from 3.6 min (28 atoms, 60 k-points) to 68 min (56 atoms, 20 k-points, cell with vacuum) on 16 vCPUs (AMD EPYC), summing to 2.6 h.", "r²SCAN+rVV10 single point, with its SCF unconverged (140 atoms, 8 k-points, spin-polarised, cell with vacuum): 2.2 h on 32 vCPUs (AMD EPYC).", "r²SCAN+rVV10 single point, 7 runs (spin-polarised): from 14 min (28 atoms, 336 k-points) to 2.4 h (56 atoms, 20 k-points, cell with vacuum) on 32 vCPUs, summing to 8.3 h.", "r²SCAN+rVV10 single point, 2 runs (spin-polarised, cell with vacuum): 9.8 min (56 atoms, 6 k-points) and 21 min (28 atoms, 9 k-points) on 16 vCPUs (AMD EPYC).", "r²SCAN+rVV10 relaxation in a fixed cell, 3 runs (spin-polarised, cell with vacuum): from 29 min (28 atoms, 12 k-points, 7 steps) to 3.0 h (56 atoms, 12 k-points, 7 steps) on 16 vCPUs (AMD EPYC), summing to 4.2 h.", "r²SCAN+rVV10 relaxation in a fixed cell, 2 runs (15 k-points, spin-polarised, cell with vacuum): 11 min (56 atoms, 2 steps) and 2.9 h (84 atoms, 9 steps) on 32 vCPUs (AMD EPYC).", "r²SCAN+rVV10 single point with band energies, with its SCF unconverged (56 atoms, 20 k-points, bands at 20 k-points, spin-polarised, cell with vacuum): 1.9 h on 16 vCPUs (AMD EPYC).", "r²SCAN+rVV10 single point with band energies, 2 runs (spin-polarised, cell with vacuum): 3.0 h (56 atoms, 20 k-points, bands at 20 k-points) and 3.0 h (84 atoms, 28 k-points, bands at 17 k-points) on 32 vCPUs (Intel Xeon).", "r²SCAN+rVV10 single point with band energies, 2 runs (28 atoms, bands at 1 k-point, spin-polarised): 1.8 min (30 k-points) and 14 min (12 k-points) on 16 vCPUs (AMD EPYC).", "HSE06 single point with band energies (28 atoms, 12 k-points, bands at 7 k-points, spin-polarised): 69 min on 32 vCPUs (Intel Xeon).", "HSE06 single point, with its SCF unconverged, 2 runs (28 atoms, 9 k-points, spin-polarised, cell with vacuum): 6.9 to 11 min each on 16 vCPUs (AMD EPYC).", "HSE06 single point, with its SCF unconverged (56 atoms, 6 k-points, spin-polarised, cell with vacuum): 49 min on 32 vCPUs (Intel Xeon).", "r²SCAN+rVV10 single point, out of memory, 2 runs (140 atoms, 8 k-points, spin-polarised, cell with vacuum): 22 to 32 s each on 16 vCPUs.", "r²SCAN+rVV10 single point, out of memory (140 atoms, 8 k-points, spin-polarised, cell with vacuum): 5 s on 32 vCPUs (Intel Xeon).", "r²SCAN+rVV10 relaxation in a fixed cell, with its SCF unconverged, 3 runs (84 atoms, spin-polarised, cell with vacuum): from 35 min (15 k-points) to 97 min (6 k-points) on 32 vCPUs (AMD EPYC), summing to 3.1 h.", "r²SCAN+rVV10 relaxation in a fixed cell, out of memory, 2 runs (84 atoms, spin-polarised, cell with vacuum): 4 s (6 k-points) and 16 s (15 k-points) on 32 vCPUs (AMD EPYC).", "HSE06 single point, out of memory (56 atoms, 6 k-points, spin-polarised, cell with vacuum): 55 s on 16 vCPUs (AMD EPYC).", "Together these used 947 vCPU-hours."]}}